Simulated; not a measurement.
{"formula": "ScTiFe4", "space_group": "F-43m", "property": "surface energy and work function", "of": {"face": "(1 0 0)", "terminations": ["half a plane of Sc, with 2 Fe at 0.87 Å beneath it as cut", "half a plane of Sc, with 2 Fe at 0.87 Å beneath it as cut"]}, "method": {"name": "r²SCAN on a slab", "program": "dft", "known_error": "In our r²SCAN tests on four faces of Fe and Ni, work functions were 0.25 to 1.0 eV too low, and Fe's mean surface energy matched measurement; other magnets' are untested."}, "notes": ["The slab was started in the crystal's magnetic order, and no other was tried at the face.", "The surface stress is rough: in our test on one face of a metal, it went from 0.8 to 1.9 N/m with the mesh and the thickness.", "The moments are sizes, for each element's outermost atoms, however deep those lie. Each is within a sphere whose radius is about 0.4 of its atom's shortest bond, so a change in that bond at the face changes the value by that alone.", "The cut leaves half of one plane on each side, and a face that ends in a whole plane can have very different values.", "The cut breaks 24.9 Sc–Fe (2.88 Å), 16.6 Fe–Fe (2.46 Å), 16.6 Ti–Fe (2.88 Å) and 8.3 Sc–Ti (3.01 Å) bonds per nm², for the two new faces together.", "The slab's two sides end in the same planes, but their atoms may lie differently, so its energy and stress are their means, and any pair of numbers has one for each.", "The slab is bare and stoichiometric. A learned potential (PET-OMat) chose its cut and starting positions, from which r²SCAN relaxed it, with its middle held. A reconstruction may have been missed, and no other thickness was tried.", "The remaining notes are on the crystal's structure and ground state.", "r²SCAN can give a metal moments that are too large, or that the real one lacks, and can choose the wrong order."], "values": {"mean_surface_energy_J_per_m2": 2.42, "work_function_eV": [3.6, 3.47], "mean_tensile_surface_stress_averaged_over_directions_N_per_m": 1.7, "outer_atoms_move_out_from_slab_middle_A": [{"Sc": -0.07}, {"Sc": -0.04}], "moment_within_spheres_of_topmost_atoms_μB": [{"Sc": 0.57, "Fe": 2.86, "Ti": 1.46}, {"Sc": 0.52, "Fe": 2.88, "Ti": 1.42}], "their_moment_within_spheres_in_the_crystal_μB": [{"Sc": 0.58, "Fe": 2.55, "Ti": 1.4}, {"Sc": 0.58, "Fe": 2.55, "Ti": 1.4}]}, "structure": {"cell": {"a": 6.947}, "sites": [["Sc", "4a", 0, 0, 0], ["Ti", "4c", 0.25, 0.25, 0.25], ["Fe", "16e", 0.6251, 0.6251, 0.6251]], "relaxed_in": "r²SCAN", "starting_structure": "a calculated one from the Alexandria database", "slab": {"atoms": 36, "thickness_A": 10.4, "surface_cell": {"a": 4.91, "b": 9.82, "gamma": 90.0}}}, "ground_state": {"method": "r²SCAN", "program": "dft", "energy_above_hull_meV_per_atom": 0, "magnetic_order": "ferrimagnetic"}, "notes_on_the_results": {"notes": ["Another cut of this face gives 2.42 J/m², as the mean of its two sides.", "Another cut of this face gives 2.43 J/m²."]}, "run_times": {"this_property": ["The learned potential PET-OMat, first guess at the structure, which DFT may not use (6 atoms): 12 s on 4 vCPUs (AMD EPYC).", "The learned potential PET-OMat, screening and relaxations of candidate slabs, 4 runs (at most 96 atoms): from 31 s (1 face) to 1.9 min (7 faces) on 16 vCPUs, summing to 3.7 min.", "r²SCAN relaxation in a fixed cell, 8 runs (spin-polarised, cell with vacuum): from 32 s (18 atoms, 64 k-points, 5 steps) to 8.7 min (60 atoms, 24 k-points, 5 steps) on 16 vCPUs, summing to 30 min.", "r²SCAN single point, 13 runs (spin-polarised): from 19 s (18 atoms, 121 k-points, cell with vacuum) to 7.5 min (36 atoms, 64 k-points, cell with vacuum) on 16 vCPUs, summing to 44 min.", "r²SCAN single point, 2 runs (6 atoms, spin-polarised): 3.3 min (2,057 k-points) and 3.5 min (2,299 k-points) on 4 vCPUs (Intel Xeon).", "Together these used 21 vCPU-hours.", "These runs were for 8 cuts of its faces together."]}}